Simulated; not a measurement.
{"material": "amorphous Hf₄₂Nb₁₈Ta₁₀Te₃₀ oxide", "family": "optical oxide films and glasses", "design": {"base": "Hf", "second": "Nb", "second_percent": 18, "third": "Te", "third_percent": 30, "fourth": "Ta", "fourth_percent": 10}, "nominal_atomic_percent": {"Hf": 13.38, "Nb": 5.73, "O": 68.15, "Ta": 3.18, "Te": 9.55}, "method": "One cell of this glass, which learned potentials quenched from the melt and DFT then relaxed. One cell's values scatter about the glass's. Springs kept the hot anions from pairing. So fast a quench leaves more disorder than a real glass has, and the composition may really crystallise or unmix. VASP then calculated the cells in r²SCAN+rVV10 at one k-point, without spin. A cell counts as relaxed if no force is over 0.15 eV/Å. A learned potential proposes how the ions follow a strain or a field, and directions in which it slides are pinned. That can leave one cell's modulus a fifth too high. The moduli are Voigt's averages, an upper bound. Neighbours are counted within 1.32 times the cation's usual distance to its three nearest anions, and their means are over the cations. The mean bond length averages each kind of bond's median. The formation energy is from the elements' crystals and molecules, whose runs had their own cutoff and k-meshes, with no correction. The electrons' responses are plain r²SCAN's. The spectrum is of independent electrons on a finer mesh, with the empty bands raised by HSE06's shift. Tauc's line is fitted where α is 30,000 to 200,000 per cm, and no gap is given where it ends well below the cells' lowest transitions. The index is at 633 nm, from ε∞ in a finite field, with that spectrum's dispersion.", "check_against_measurements": {"summary": "Against measurements on dense films and bulk glasses of oxides and oxynitrides, this method's mean error, and its root-mean-square error in a change, were: density 1% low and 5% (45 cases); Young's modulus 18% low and 21% (29 cases); index 1% high and 3% (34 cases); dielectric constant κ 3% low and 37% (76 cases); Tauc gap 13% low and 23% (31 cases, and 1 with no value). Over amorphous materials of all sorts, they were 1% high and 2% for 50 bond lengths, and 1% high and 13% for 53 coordination numbers. No formation energy or thermal conductivity was compared.", "properties": {"density": {"bar": "met", "least_change_taken_as_resolved": "12%"}, "Young's modulus": {"bar": "missed, with an error in a change of 21% (23% among films), against a bar of 11% and 64% for predicting no change", "least_change_taken_as_resolved": "26%"}, "refractive index": {"bar": "missed, with an error in a change of 4.1% among films, against a bar of 3.5% and 19% for predicting no change", "least_change_taken_as_resolved": "7%"}, "dielectric constant κ": {"bar": "missed, with an error in a change of 37% (45% among films), against a bar of 15% and 90% for predicting no change", "least_change_taken_as_resolved": "57%"}, "Tauc gap": {"bar": "missed, with an error in a change of 23%, against a bar of 9% and 39% for predicting no change", "least_change_taken_as_resolved": "26%"}, "mean bond length": {"bar": "missed, with an error in a change of 2.7% among films, against a bar of 2% and 22% for predicting no change", "least_change_taken_as_resolved": "4%"}, "mean coordination number": {"bar": "missed, with an error in a change of 13% (15% among films), against a bar of 10% and 69% for predicting no change", "least_change_taken_as_resolved": "17%"}}}, "atoms_in_the_cell": {"Hf": 13, "Nb": 7, "O": 69, "Ta": 3, "Te": 9}, "density_g_per_cm3": 7.192, "youngs_modulus_gpa": 90.33, "mean_coordination": 5.656, "mean_bond_length_angstrom": 2.046, "formation_energy_ev_per_atom": -2.742, "bulk_modulus_gpa": 71.72, "shear_modulus_gpa": 35.009, "failures": [], "structure_from_the_learned_potential": {"cubic_cell_side_angstrom": 11.064, "positions_angstrom": {"Hf": [[3.922, 3.122, 0.081], [0.27, 3.364, 4.565], [6.496, 1.347, 3.988], [9.245, 9.545, 2.027], [0.969, 1.343, 1.949], [5.014, 1.16, 8.495], [5.328, 3.674, 6.33], [2.39, 3.245, 7.736], [7.948, 10.191, 8.037], [3.096, 1.493, 4.795], [3.028, 10.041, 10.434], [9.819, 8.115, 5.703], [7.85, 5.213, 5.039]], "Nb": [[4.009, 11.064, 2.133], [7.529, 3.42, 10.136], [6.743, 0.443, 0.185], [1.779, 10.059, 7.271], [8.926, 3.611, 2.394], [8.5, 2.517, 6.877], [5.464, 5.079, 2.88]], "O": [[7.27, 3.217, 5.455], [7.897, 10.192, 0.631], [7.909, 1.019, 5.442], [0.059, 7.03, 9.11], [5.723, 5.173, 4.8], [8.758, 0.905, 7.844], [6.784, 5.393, 6.967], [7.591, 8.325, 2.563], [1.003, 0.48, 8.162], [10.825, 2.451, 0.467], [6.694, 8.477, 7.381], [1.519, 9.099, 9.291], [0.868, 2.766, 9.267], [6.392, 2.611, 7.768], [10.387, 2.316, 3.041], [6.453, 9.214, 4.816], [10.724, 10.912, 1.9], [0.031, 6.65, 6.23], [7.617, 2.398, 2.725], [8.799, 9.856, 6.156], [10.032, 9.19, 3.949], [9.889, 8.128, 0.618], [8.366, 4.147, 0.575], [3.508, 7.949, 10.248], [5.514, 6.812, 2.201], [3.493, 2.371, 9.298], [7.444, 4.948, 2.968], [8.975, 5.876, 9.233], [4.889, 2.659, 4.479], [10.101, 2.375, 5.948], [4.024, 1.99, 6.807], [8.084, 1.706, 10.962], [6.6, 11.01, 9.337], [8.768, 3.259, 8.801], [10.612, 4.701, 1.744], [1.037, 5.238, 3.984], [3.651, 10.63, 8.566], [3.575, 5.287, 3.335], [9.201, 4.622, 6.658], [3.4, 1.616, 1.388], [1.396, 6.162, 0.999], [5.777, 2.341, 10.362], [2.369, 0.223, 3.178], [4.718, 0.184, 4.053], [9.508, 9.59, 9.167], [4.75, 10.956, 11.059], [5.986, 10.936, 6.906], [3.745, 5.055, 10.318], [1.913, 7.57, 3.37], [2.027, 3.523, 0.802], [8.21, 10.923, 3.333], [0.32, 9.391, 6.447], [4.432, 7.763, 4.453], [2.671, 8.177, 7.244], [8.456, 7.021, 4.848], [0.898, 4.737, 7.842], [1.518, 0.425, 10.919], [3.175, 9.589, 1.365], [1.758, 2.503, 3.518], [8.938, 7.451, 7.512], [5.253, 6.931, 8.674], [7.565, 7.869, 9.875], [5.221, 3.956, 1.435], [9.54, 4.422, 4.063], [5.971, 0.632, 2.019], [3.735, 4.578, 7.144], [6.539, 5.133, 9.75], [2.631, 10.892, 5.882], [1.702, 2.693, 5.946]], "Ta": [[10.391, 5.702, 7.678], [9.464, 7.869, 9.897], [7.209, 6.609, 8.313]], "Te": [[2.905, 6.519, 4.61], [2.156, 7.306, 8.872], [0.499, 4.303, 0.069], [0.418, 6.462, 2.576], [0.087, 1.137, 9.777], [5.015, 6.433, 10.476], [5.817, 8.567, 3.056], [9.465, 0.008, 4.764], [5.274, 9.272, 6.337]]}}, "structure_relaxed_by_dft": {"cubic_cell_side_angstrom": 11.001, "positions_angstrom": {"Hf": [[3.775, 2.983, 10.989], [0.3, 3.346, 4.582], [6.553, 1.215, 3.882], [9.281, 9.527, 1.982], [1.066, 1.394, 1.932], [5.026, 1.148, 8.277], [5.401, 3.971, 6.65], [2.246, 3.378, 7.764], [7.845, 10.008, 8.011], [3.24, 1.658, 4.701], [2.933, 9.916, 10.38], [9.794, 8.049, 5.673], [7.799, 5.114, 4.953]], "Nb": [[3.966, 10.844, 2.155], [7.457, 3.321, 9.993], [6.616, 0.37, 0.139], [1.804, 10.096, 7.133], [8.995, 3.375, 2.24], [8.561, 2.501, 6.876], [5.315, 4.586, 2.998]], "O": [[7.145, 3.193, 5.672], [7.948, 10.227, 0.592], [8.066, 1.144, 5.309], [0.073, 6.973, 9.174], [5.642, 5.105, 4.941], [8.569, 0.911, 7.85], [6.85, 5.538, 7.013], [7.65, 8.181, 2.343], [0.874, 0.54, 8.028], [10.462, 2.662, 0.716], [6.507, 8.424, 7.245], [1.463, 9.099, 9.053], [0.852, 2.716, 9.374], [6.372, 2.846, 8.128], [10.472, 2.179, 3.12], [6.536, 9.009, 4.655], [10.733, 10.889, 1.839], [0.088, 6.687, 6.41], [7.696, 2.14, 2.503], [8.781, 9.816, 6.122], [10.008, 9.11, 3.9], [9.943, 8.173, 0.571], [8.167, 4.07, 0.54], [3.178, 7.794, 10.229], [5.568, 6.509, 2.445], [3.493, 2.362, 9.047], [7.235, 4.574, 3.006], [8.773, 6.042, 9.305], [5.001, 2.696, 3.775], [10.233, 2.358, 6.106], [4.419, 2.136, 6.486], [8.005, 1.635, 10.625], [6.454, 10.895, 9.229], [8.847, 3.405, 8.739], [10.39, 4.907, 1.769], [0.86, 5.243, 4.043], [3.612, 10.672, 8.581], [3.497, 5.168, 3.493], [9.174, 4.636, 6.535], [3.364, 1.412, 1.243], [1.517, 5.95, 1.169], [5.605, 2.145, 10.462], [2.407, 0.285, 3.227], [4.761, 0.123, 4.137], [9.657, 9.673, 8.993], [4.766, 10.495, 0.115], [6.089, 10.913, 6.754], [3.47, 4.902, 10.077], [1.972, 7.5, 3.467], [1.864, 3.284, 0.845], [8.199, 10.784, 3.352], [0.418, 9.391, 6.217], [4.414, 7.711, 4.525], [2.814, 8.324, 7.115], [8.613, 6.843, 4.698], [0.734, 4.69, 7.931], [1.438, 0.399, 10.775], [2.931, 9.502, 1.403], [1.862, 2.61, 3.488], [8.875, 7.474, 7.466], [5.104, 7.023, 8.861], [7.577, 8.309, 9.563], [4.926, 4.116, 1.204], [9.386, 4.122, 4.012], [5.92, 0.458, 2.017], [3.641, 4.688, 7.236], [6.357, 5.199, 9.784], [2.7, 0.092, 5.896], [1.857, 2.794, 5.924]], "Ta": [[10.177, 5.699, 7.733], [9.509, 7.989, 9.787], [7.021, 6.728, 8.434]], "Te": [[2.963, 6.488, 4.73], [2.126, 7.313, 8.63], [0.427, 4.338, 0.192], [0.456, 6.495, 2.633], [0.015, 1.069, 9.634], [4.741, 6.204, 10.557], [5.898, 8.296, 2.905], [9.523, 10.98, 4.733], [5.248, 9.315, 6.055]]}}, "run_times": ["melt and quench on the learned potential PET-MAD-S 1.6 (with VASP's single points, to correct its pressure), 6 runs (97 to 101 atoms): 8,098 to 9,956 s each on 4 vCPUs (AMD EPYC).", "r²SCAN+rVV10 relaxation in VASP, 6 runs (97 to 101 atoms): 423 to 1,743 s each on 16 vCPUs (AMD EPYC, Intel Xeon).", "r²SCAN response to a field in VASP, 4 runs (97 to 101 atoms): 1,407 to 5,692 s each on 16 vCPUs (AMD EPYC, Intel Xeon).", "r²SCAN+rVV10 force constants in VASP, 4 runs (97 to 101 atoms): 515 to 1,078 s each on 16 vCPUs (AMD EPYC, Intel Xeon).", "r²SCAN+rVV10 elastic constants in VASP, 6 runs (97 to 101 atoms): 918 to 1,544 s each on 16 vCPUs (AMD EPYC, Intel Xeon).", "HSE06 levels in VASP, 4 runs (97 to 101 atoms): 166 to 407 s each on 16 vCPUs (AMD EPYC, Intel Xeon).", "r²SCAN optical spectrum in VASP, 4 runs (97 to 101 atoms): 584 to 1,016 s each on 16 vCPUs (AMD EPYC, Intel Xeon)."]}